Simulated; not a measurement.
{"formula": "La3PSe2", "space_group": "P-3m1", "property": "electric field gradients and quadrupole couplings", "method": {"name": "r²SCAN+rVV10", "program": "dft", "known_error": "In our tests on 74 crystals, 83 quadrupole couplings of various elements lay typically 10% from the measured ones, and within 25% four times in five, though small ones can be far off."}, "notes": ["The gradients are for atoms at rest. Vzz is the tensor's principal value of largest size. A coupling is the size of eQVzz/h, for the isotope's tabulated quadrupole moment Q (Stone, IAEA, INDC(NDS)-0833, 2021). A site's number counts its element's sites in the structure's order."], "caution": "Some of these results are doubtful; see the notes after them.", "structure": {"cell": {"a": 4.279, "c": 10.574}, "sites": [["La", "1a", 0, 0, 0], ["La", "2d", "1/3", "2/3", 0.3444], ["P", "1b", 0, 0, 0.5], ["Se", "2d", "1/3", "2/3", 0.8327]], "relaxed_in": "r²SCAN+rVV10", "starting_structure": "a calculated one from the Open Quantum Materials Database"}, "values": {"sites": {"La1": {"Vzz_1e21_V_per_m2": -0.42, "asymmetry": 0.0, "Vzz_axis": "along c", "isotope": "139La", "quadrupole_coupling_size_MHz": 2.1, "highest_NQR_line_MHz": 0.45}, "La2": {"Vzz_1e21_V_per_m2": 0.6, "asymmetry": 0.0, "Vzz_axis": "along c", "isotope": "139La", "quadrupole_coupling_size_MHz": 2.98, "highest_NQR_line_MHz": 0.638}, "P": {"Vzz_1e21_V_per_m2": 0.49, "asymmetry": 0.0}, "Se": {"Vzz_1e21_V_per_m2": -0.24, "asymmetry": 0.0}}}, "ground_state": {"method": "r²SCAN+rVV10", "program": "dft", "energy_above_hull_meV_per_atom": 15, "magnetic_order": "none"}, "notes_on_the_results": {"notes": ["At P and Se, a coarser mesh of k-points may change the gradient by up to a quarter, or by 0.04 × 10²¹ V/m² where it is small.", "The remaining notes are on the crystal's structure and ground state.", "The crystal lies 15 meV per atom above another structure of this formula, one built by analogy with a form of La₃PTe₂, in space group C2/m."]}, "run_times": {"this_property": ["r²SCAN+rVV10 single point with electric field gradients, 2 runs (6 atoms): 10 s (1,125 k-points) and 16 s (2,888 k-points) on 16 vCPUs (Intel Xeon)."]}}